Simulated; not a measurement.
{"formula": "YAsSe", "space_group": "Pnma", "property": "orbital make-up of the electronic states", "method": {"name": "r²SCAN, with Löwdin's projections of the states", "program": "our DFT code", "known_error": "In our tests on 61 crystals, our DFT code and VASP agreed within 0.05 eV on a centre and 1 point on a share nine times in ten, but another choice of orbitals often changes a share by 10 to 60% of itself, and typically moves a centre by 0.1 eV, or by 0.3 for an early metal's d and 0.7 for a metal's p."}, "notes": ["Our DFT code projects the states on free atoms' orbitals, made orthogonal by Löwdin's method, and our own script averages over energy, so counts and shares are approximate.", "A shell's centre is the mean energy of the middle 80% of its filled states, over all its element's atoms, and its marks are the means around their 10% and 90% points. Its count includes its share of the bonds, so a formally empty shell has one too.", "Energies are from the Fermi level, and states are counted down to −17 eV. A shell may have gaps between its marks, so its centre is a mean and needn't be a level. Weight in a distant band can pull a mark far out, and the centre too.", "Densities of states are of both spins, and are converged to about 5%, except beside narrow peaks and in dips. Those at the Fermi level are averaged over about 0.1 eV, so beside a steep edge they take in its tail.", "The rest of the states lies in shells that aren't named, such as most elements' outer s, or in no orbital, as between the atoms. Most metals' empty p shells aren't projected on, so their neighbours' counts and shares take in part of that weight.", "The d shell of Y is wide enough to take in part of the neighbours' states, so its weight in the filled states and at the Fermi level can be too high.", "These states are calculated without spin–orbit coupling, which would split Se 4p."], "caution": "The crystal's structure or ground state is in some doubt; see the notes after the results.", "values": {"filled_shells": {"Y 4d": {"electrons_per_atom": 1.9, "centre_eV": null, "lower_mark_eV": null, "upper_mark_eV": -1.1}, "As 4s": {"electrons_per_atom": 1.7, "centre_eV": -10.81, "lower_mark_eV": -13.3, "upper_mark_eV": -5.4}, "As 4p": {"electrons_per_atom": 3.4, "centre_eV": null, "lower_mark_eV": null, "upper_mark_eV": -1.0}, "Se 4p": {"electrons_per_atom": 4.7, "centre_eV": -2.75, "lower_mark_eV": -4.4, "upper_mark_eV": -1.2}}, "states_at_the_fermi_level_per_eV_per_atom": 0.005, "mean_states_per_eV_per_atom_in_ranges_from_the_fermi_level": {"−1.5 to 0 eV": 0.41, "−0.3 to 0 eV": 0.003, "0 to 0.3 eV": 0.018, "0 to 1.5 eV": 0.13}, "shares_at_the_fermi_level_percent": {"As 4p": 61, "As 4s": 16, "Se 4p": 10, "Y 4d": 8, "the rest": 4}, "states_at_the_fermi_level_per_eV_per_atom_of_its_element": {"Y 4d": 0.001, "As 4s": 0.002, "As 4p": 0.009, "Se 4p": 0.001}}, "structure": {"cell": {"a": 17.545, "b": 3.896, "c": 3.943}, "sites": [["Y", "4c", 0.1398, 0.25, 0.2339], ["As", "4c", 0.0019, 0.25, 0.711], ["Se", "4c", 0.3126, 0.25, 0.2363]], "relaxed_in": "r²SCAN", "starting_structure": "a calculated one from the Materials Project"}, "ground_state": {"method": "r²SCAN", "program": "our DFT code", "energy_above_hull_meV_per_atom": 0, "magnetic_order": "none"}, "notes_on_the_results": {"notes": ["Part of Y 4d lies far down, among the s bands, which pull its lower mark down to −11.3 eV, and can pull its centre too, which comes out at −3.44 eV, so neither is given as a value.", "Part of As 4p lies far down, among the s bands, which pull its lower mark down to −7.5 eV, and can pull its centre too, which comes out at −3.15 eV, so neither is given as a value.", "Within 1.5 eV of the Fermi level the density of states, per eV and atom and averaged over about 0.1 eV, is highest (0.81) at −1.45 eV. Unaveraged, it is under 0.002, as in a gap or a very light band, from about −0.13 to +0.13 eV.", "The remaining notes are on the crystal's structure and ground state.", "The ground state's bands, in r²SCAN, touch or overlap only slightly, and that functional can close a real gap."]}, "run_times": {"this_property": ["Our DFT code, r²SCAN single point with density of states (12 atoms, 192 k-points, 1,156-point k-mesh for the density of states): 33 s on 16 vCPUs (AMD EPYC)."]}}